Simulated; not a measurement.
{"formula": "Ca2BN2Cl", "space_group": "Pnma", "property": "relaxed structure and formation energy", "method": {"name": "r²SCAN", "program": "dft", "known_error": "On compounds other than oxides and halides in our tests, it missed measured formation enthalpies by 0.06 eV per atom and volumes by 1.6% on average. Its competing phases and elements may have used any of our builds. Put on one zero, their energies agreed within 0.13 meV per atom in nine of ten, but about one magnetic run in fifty ended in another state."}, "notes": ["A learned potential took the relaxation's first steps, and DFT finished it. No distortion of lower symmetry was looked for, except any that an order of spins or orbitals brings, so the crystal may be unstable against one.", "The hull is built from a list of measured and predicted phases of these elements, in the same method. Most of those were relaxed by a learned potential and then loosely by DFT, which in a few left the potential's cell as it was.", "A label such as Ca1 counts that element's sites, in the structure's order.", "The formation energy is relative to fcc Ca, α-rhombohedral B, N₂ molecules and Cl₂ molecules.", "Our list of phases has no other structure of this formula, so none was compared.", "The gap in r²SCAN is typically 20 to 30% too narrow, by our tests."], "structure": {"cell": {"a": 11.639, "b": 3.889, "c": 8.989}, "sites": [["Ca", "4c", 0.0898, 0.25, 0.1091], ["Ca", "4c", 0.17, 0.25, 0.5502], ["B", "4c", 0.3346, 0.25, 0.3185], ["N", "4c", 0.2871, 0.25, 0.1837], ["N", "4c", 0.3775, 0.25, 0.4575], ["Cl", "4c", 0.4387, 0.25, 0.8471]], "relaxed_in": "r²SCAN", "before_relaxation": {"source": "a measured one from the Crystallography Open Database", "space_group": "Pnma", "cell": {"a": 11.658, "b": 3.891, "c": 8.965}, "sites": [["Ca", "4c", 0.0896, 0.25, 0.109], ["Ca", "4c", 0.1697, 0.25, 0.5497], ["B", "4c", 0.3353, 0.25, 0.3189], ["N", "4c", 0.2865, 0.25, 0.1846], ["N", "4c", 0.3776, 0.25, 0.4566], ["Cl", "4c", 0.4388, 0.25, 0.8474]]}}, "values": {"formation_energy_eV_per_atom": -1.757, "energy_above_hull_meV_per_atom": 0, "cohesive_energy_eV_per_atom": 5.3, "band_gap_eV": 3.89, "gap_is_direct": false, "least_direct_gap_eV": 3.92, "density_g_per_cm3": 2.52, "volume_Å3_per_atom": 16.95, "magnetic_order": "none", "dimensions_of_bonding": 3, "is_polar": false, "nearest_neighbours_Å": {"B–N": 1.33, "Ca–N": 2.34, "Ca–Cl": 2.85}, "neighbours": {"Ca1": "4 N (1 at 2.39, 2 at 2.40 and 1 at 2.54 Å) and 2 Cl at 2.91 Å [CaN₄Cl₂ octahedron, angles 84 to 108°]", "Ca2": "3 N (2 at 2.34 and 1 at 2.55 Å), 1 B at 2.83 Å and 3 Cl (1 at 2.85 and 2 at 2.95 Å) [2 more B at 3.10 Å]", "B": "2 N at 1.33 and 1.35 Å (177° apart)", "N1": "1 B at 1.33 Å and 3 Ca (2 at 2.34 and 1 at 2.39 Å)", "N2": "1 B at 1.35 Å and 4 Ca (2 at 2.40, 1 at 2.54 and 1 at 2.55 Å)", "Cl": "5 Ca (1 at 2.85, 2 at 2.91 and 2 at 2.95 Å)"}, "shortest_distances_of_other_pairs_Å": {"Ca–Ca": 3.45}, "lowest_mixture_of_other_formulas": [{"formula": "Ca3B2N4", "space_group": "Cmce", "share_of_atoms": 0.75, "formation_energy_eV_per_atom": -1.361, "structure_is_from": "the Materials Project"}, {"formula": "CaCl2", "space_group": "Pbcn", "share_of_atoms": 0.25, "formation_energy_eV_per_atom": -2.74, "structure_is_from": "the Materials Project"}], "energy_above_that_mixture_meV_per_atom": -51}, "measured": ["Measured at an unlisted temperature: a = 11.658 Å, b = 3.891 Å and c = 8.965 Å (Rohrer and Nesper, Journal of Solid State Chemistry, 1998; COD 1511467). The relaxed volume is 0.1% larger. In the measured cell, the relaxed fractional coordinates put every atom within 0.02 Å of its measured place.", "Measured: band gap 3.99 eV (powder, diffuse reflectance).", "Measured on Ca2(BN2)Cl (orthorhombic): density 2.5 g/cm³ (from X-ray cell).", "Measured on Ca2(BN2)Cl (orthorhombic): density 2.523 g/cm³ (from X-ray cell).", "Measured: volume 16.94 Å³/atom (diffraction)."], "notes_on_the_results": {"notes": ["Through its 4 N and 2 Cl, Ca1 shares edges with 7 Ca, and corners with 5 Ca (Ca–Cl/N–Ca 110 to 175°). Through its 3 N and 3 Cl, Ca2 shares edges with 7 Ca, and corners with 5 Ca (Ca–Cl/N–Ca 110 to 175°). That count leaves out B.", "The relaxed crystal is itself among the listed phases, one from the Materials Project, and the Materials Project or the COD lists a sample in its space group.", "No moments survive from a start with parallel spins.", "The band gap is indirect, from the zone-boundary point k = (0, 0.5, 0.5) to Γ. The least direct gap lies at Γ. Here k is in the reciprocal axes of the conventional cell."]}, "run_times": {"relaxation_and_ground_state": ["r²SCAN single point, 2 runs (24 atoms): 25 s (24 k-points, spin-polarised) and 26 s (120 k-points) on 4 vCPUs (Intel Xeon 6975P-C).", "r²SCAN relaxation (24 atoms, 24 k-points, 5 steps): 42 s on 4 vCPUs (Intel Xeon Platinum 8375C).", "r²SCAN single point with band energies, 3 runs (24 atoms, 24 k-points): from 11 s (bands at 7 k-points) to 78 s (bands at 67 k-points) on 4 vCPUs, summing to 1.9 min.", "Together these used 14 vCPU-minutes."]}}